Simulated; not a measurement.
{"formula": "SrSc2O4", "space_group": "C2/c", "property": "refractive index and optical absorption", "method": {"name": "r²SCAN by independent particles, moved to HSE06's gap, without excitons, local fields, phonons or spin–orbit coupling", "program": "dft", "known_error": "In our tests on 54 crystals with direct gaps over 1.2 eV, it missed the refractive index measured below the gap by 3% on average, while Abbe numbers were about a quarter too high, and absorption near the edge was often only half the measured."}, "notes": ["Coordinates of k are in the reciprocal axes of the conventional cell.", "The remaining notes are on the crystal's structure and ground state.", "The gap in r²SCAN is typically 20 to 30% too narrow, by our tests."], "caution": "The crystal's structure or ground state is in some doubt; see the notes after the results.", "values": {"refractive_index_at_long_wavelengths": 1.93, "electronic_permittivity": 3.71, "refractive_index_at_589_nm": 1.96, "refractive_index_at_589_nm_by_polarisation": {"along b": 1.95, "at 31° from c": 1.96, "at 31° from a": 1.97}, "birefringence_at_long_wavelengths": 0.02, "birefringence_at_589_nm": 0.022, "abbe_number": 40, "onset_of_direct_absorption_at_1_per_μm_eV": 5.94, "onset_above_band_gap_eV": 0.12, "onset_of_direct_absorption_at_10_per_μm_eV": 6.21, "direct_absorption_at_589_nm_per_μm": 0, "efficiency_of_an_ideal_solar_cell_0.5_μm_thick_by_direct_absorption_percent": 0.0}, "structure": {"cell": {"a": 9.683, "b": 5.715, "c": 20.298, "beta": 90.32}, "sites": [["Sr", "4e", 0, 0.3787, 0.25], ["Sr", "8f", 0.1645, 0.1195, 0.6453], ["Sc", "8f", 0.0035, 0.3738, 0.4297], ["Sc", "8f", 0.1642, 0.1251, 0.947], ["Sc", "8f", 0.1688, 0.1229, 0.8054], ["O", "4a", 0, 0, 0], ["O", "4e", 0, 0.9498, 0.25], ["O", "8f", 0.0536, 0.336, 0.8756], ["O", "8f", 0.1242, 0.1467, 0.3796], ["O", "8f", 0.1521, 0.45, 0.9974], ["O", "8f", 0.1687, 0.3072, 0.1252], ["O", "8f", 0.2172, 0.3998, 0.7487]], "relaxed_in": "r²SCAN", "starting_structure": "a calculated one from the Alexandria database"}, "ground_state": {"method": "r²SCAN", "program": "dft", "energy_above_hull_meV_per_atom": 29, "magnetic_order": "none"}, "notes_on_the_results": {"notes": ["Every transition is moved up by 1.22 eV, which makes the least direct gap 5.85 eV, as in HSE06. The band gap in HSE06 is 5.82 eV, and without phonons nothing is absorbed between the two.", "The transition across r²SCAN's least direct gap, at the zone-boundary point k = (0.5, 0.5, 0), is weak: its Kane energy 2|p|²/m is 0.03 eV, as a mean over polarisations. That is summed over the 2 transitions within about 0.03 eV of the lowest. The first transition at that point whose mean Kane energy is 1 eV or more lies 0.70 eV higher.", "Some polarisation reaches 1 per μm at 5.90 eV, and at 6.04 eV all of them do, a spread of 0.14 eV. The first polarisation lies at 22° from c and the last along b, 90° apart.", "Up to 13 eV, the mean ε₂, smoothed, has a peak of 6.0 at 9.9 eV.", "The onsets share the error of HSE06's gap. In our tests on crystals other than halides to which it gave 4 to 6 eV, HSE06 missed 14 measured band gaps by 0.4 eV on average, nearly always too narrow, and 28 edges of absorption by as much, either way.", "The remaining notes are on the crystal's structure and ground state.", "The crystal lies 29 meV per atom above another structure of this formula, one from the Materials Project in space group Pnma."]}, "run_times": {"this_property": ["HSE06 single point with band energies (42 atoms, 12 k-points, bands at 6 k-points): 66 s on 16 vCPUs (AMD EPYC).", "r²SCAN single point with independent-particle optics, 2 runs (42 atoms, 32 k-points): 41 s (1 k-point for the optics, 168 empty bands) and 14 min (212 empty bands) on 16 vCPUs (AMD EPYC).", "Together these used 4.3 vCPU-hours."]}}